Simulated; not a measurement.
{"formula": "SrYCuTe2Se", "space_group": "Cmcm", "property": "lattice thermal conductivity", "of": {"temperature_K": 300}, "method": {"name": "the phonons' Boltzmann equation with three-phonon, four-phonon and isotope scattering, and wave-like tunnelling between branches, on forces from r²SCAN+rVV10", "program": "The DFT code, phono3py 4.13 and FourPhonon 1.3, with our own scripts for the force constants", "known_error": "In our test of r²SCAN near 300 K on 7 crystals with such strongly damped phonons, it was typically a factor of 1.4 from the measured value, and mostly too low."}, "notes": ["Te and Se are ordered here on sites with like surroundings, over which a real sample may mix them at random. The conductivity is the ordered model's. Scattering by disorder is left out, so the disordered alloy's may be several times lower, above all where it mixes unlike masses.", "The conductivity is a mean over directions, for the perfect lattice as it is at 0 K, whether or not that survives to this temperature.", "The force constants were fitted to the forces in 118 randomly displaced supercells, with Born charges found by perturbation theory with r²SCAN.", "The strongest bonds set the cubic forces' share, which says little of a loosely held atom.", "The carriers' medians are weighted by the heat that each mode carries, and that of the free path needn't be the product of the other two. These medians follow whichever modes still carry the heat, so more scattering can raise them.", "Branches are counted from the lowest at each wavevector.", "The phonons' mesh has 750 wavevectors, and a listed mode's share of the heat is that of all its equivalent wavevectors together. The modes nearest Γ also stand for the longer waves that the mesh misses, so their shares, and those of the lowest frequencies, depend on the mesh.", "Tunnelling between branches is in the conductivity, and is left out of the shares of the heat and of the medians.", "Wavevectors q are in the reciprocal axes of the conventional cell.", "The values leave out spin–orbit coupling.", "The remaining notes are on the crystal's structure and ground state.", "r²SCAN+rVV10 puts Cu's and Ag's filled d levels too high, so such a compound's gap is typically 0.6 to 1.1 eV too narrow, and can close.", "With spin–orbit coupling a gap in r²SCAN+rVV10 is usually too narrow, so it needn't be nearer the real one than the gap without."], "caution": "Some of these results are doubtful; see the notes after them.", "structure": {"cell": {"a": 4.257, "b": 14.279, "c": 10.74}, "sites": [["Sr", "4c", 0, 0.2684, 0.25], ["Y", "4a", 0, 0, 0], ["Cu", "4c", 0, 0.5256, 0.25], ["Te", "8f", 0, 0.3551, 0.5647], ["Se", "4c", 0, 0.9302, 0.25]], "relaxed_in": "r²SCAN+rVV10", "starting_structure": "a calculated one from the Open Quantum Materials Database"}, "values": {"conductivity_W_per_m_K": 1.9, "conductivity_by_axis_W_per_m_K": {"a": 2.5, "b": 1.4, "c": 1.8}, "isotopically_pure_conductivity_W_per_m_K": 1.9, "conductivity_in_100_nm_grains_W_per_m_K": 1.5, "conductivity_by_axis_within_one_100_nm_grain_W_per_m_K": {"a": 2.0, "b": 0.97, "c": 1.4}, "frequency_below_which_heat_is_carried_in_100_nm_grains_cm-1": {"50%": 47, "90%": 121}, "percent_of_heat_by_the_lowest_three_branches_in_100_nm_grains": 60, "lattice_thermal_diffusivity_mm2_per_s": 1.3, "isochoric_heat_capacity_MJ_per_m3_K": 1.48, "heat_carriers": {"median_free_path_nm": 22, "median_speed_km_per_s": 1.9, "median_lifetime_ps": 10, "percent_of_heat_capacity_that_carries_half_the_heat": 1.4}, "frequency_below_which_heat_is_carried_cm-1": {"50%": 41, "90%": 112}, "percent_of_heat_by_frequency_cm-1": {"0 to 20": 15, "20 to 40": 34, "40 to 60": 25, "60 to 80": 8, "80 to 100": 5, "100 to 120": 6, "120 to 140": 3, "140 to 160": 1, "over 160": 4}, "percent_of_heat_by_branch": {"1": 24, "2": 21, "3": 23, "4": 4, "5": 4, "6": 1, "7 to 36": 23}, "modes_that_carry_the_most_heat": [{"branch": 3, "at": "q = (0, 1/5, 0)", "equivalent_wavevectors": 2, "frequency_cm-1": 17, "speed_km_per_s": 3.6, "lifetime_ps": 90, "percent_of_heat": 3.5}, {"branch": 3, "at": "q = (1/15, 0, 0)", "equivalent_wavevectors": 2, "frequency_cm-1": 21, "speed_km_per_s": 4.0, "lifetime_ps": 35, "percent_of_heat": 2.0}, {"branch": 3, "at": "q = (1/15, 1/5, 1/5)", "equivalent_wavevectors": 8, "frequency_cm-1": 36, "speed_km_per_s": 3.5, "lifetime_ps": 13, "percent_of_heat": 1.9}, {"branch": 1, "at": "q = (1/15, 1/5, 0)", "equivalent_wavevectors": 4, "frequency_cm-1": 14, "speed_km_per_s": 2.0, "lifetime_ps": 72, "percent_of_heat": 1.8}, {"branch": 3, "at": "q = (1/15, 1/5, 0)", "equivalent_wavevectors": 4, "frequency_cm-1": 29, "speed_km_per_s": 4.0, "lifetime_ps": 17, "percent_of_heat": 1.6}, {"branch": 3, "at": "q = (0, 0, 1/5)", "equivalent_wavevectors": 2, "frequency_cm-1": 25, "speed_km_per_s": 3.7, "lifetime_ps": 25, "percent_of_heat": 1.6}, {"branch": 3, "at": "q = (1/15, 0, 1/5)", "equivalent_wavevectors": 4, "frequency_cm-1": 31, "speed_km_per_s": 3.6, "lifetime_ps": 18, "percent_of_heat": 1.5}, {"branch": 1, "at": "q = (1/15, 1/5, 1/5)", "equivalent_wavevectors": 8, "frequency_cm-1": 19, "speed_km_per_s": 2.0, "lifetime_ps": 32, "percent_of_heat": 1.5}], "heat_capacity_weighted_anharmonic_linewidth_percent_of_frequency": 4.1, "cubic_forces_at_classical_thermal_displacements_percent_of_harmonic": 21, "four_phonon_percent_of_heat_carrying_phonons_scattering": 11, "tunnelling_percent_of_conductivity": 10}, "ground_state": {"method": "r²SCAN+rVV10", "program": "dft", "energy_above_hull_meV_per_atom": 8, "magnetic_order": "none"}, "notes_on_the_results": {"notes": ["The conductivity would be 12% higher without four-phonon scattering, and unchanged in the relaxation-time approximation.", "Our own correction for the longest sound waves, which phono3py's mesh samples poorly, gives 9% of the conductivity.", "The grains' walls are taken to scatter every phonon. The conductivity in grains includes 0.19 W/(m K) of tunnelling, which was calculated again with the walls' scattering added to the modes' widths. The values by axis within one grain include tunnelling.", "Tunnelling isn't calculated again for the mean values without four-phonon scattering and with one isotope of each element, but is held at 0.19 W/(m K).", "By the fitted force constants, the lowest optical mode at Γ is 52 cm⁻¹, moving the atoms mostly along a, with 72% of its kinetic energy on Te and 28% on Y; and the lowest mode of the waves that double the cell, at q = (0, 0, 1/2), is 32 cm⁻¹, with 46% of its kinetic energy on Te, 16% on Y, 16% on Sr, 12% on Se and 10% on Cu. Under 40 cm⁻¹ the fit can be off by tens of cm⁻¹, and can hide a weak instability. A mode can be low because its atoms are heavy, so these shares needn't show which atom is held most loosely.", "At 300 K its phonons are strongly damped. Heat then also shifts their frequencies, which is left out, and can change the value by a third or more.", "A separate calculation of its harmonic spectrum, by frozen waves, found no imaginary mode at its own wavevectors."]}, "run_times": {"this_property": ["Drawing of randomly displaced supercells: 2 s on 4 vCPUs (AMD EPYC).", "r²SCAN+rVV10 single point, 122 runs: from 11 s (36 atoms, 8 k-points) to 69 s (60 atoms, 18 k-points) on 16 vCPUs (AMD EPYC), summing to 43 min.", "r²SCAN DFPT permittivity and Born charges with their ground state (12 atoms, 80 k-points, 240-point k-mesh for the density and further k-points of its own for the field's response): 2.7 min on 16 vCPUs (AMD EPYC).", "phono3py and FourPhonon, phonon Boltzmann transport with three-phonon scattering and randomly sampled four-phonon processes, after a fit of force constants to given forces (12 atoms, 750 three-phonon q-points): 3.4 min on 16 vCPUs (Intel Xeon).", "Together these used 13 vCPU-hours."]}}